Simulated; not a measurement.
{"formula": "KLaTe2", "space_group": "R-3m", "property": "point defect", "of": {"defect": "Sb on Te's site"}, "method": {"name": "HSE06 supercell at one k-point, with the atoms held where r²SCAN+rVV10 left them after a search in PBEsol, and corrected for its size", "program": "VASP 6.6.1, with our DFT code for the band gap and the permittivities, and pydefect 0.10.1 for the correction", "known_error": "Only two deep acceptors' levels were checked, which were 0.06 and 0.13 eV deeper than measured; it binds localised holes less deeply than our study in r²SCAN, by up to 2 eV in the widest gaps."}, "notes": ["Charges from +3 to −1 were calculated, in a supercell of 48 atoms whose images lie 12.7 Å apart. There, at one mean-value k-point, away from Γ, VASP relaxed 18 defect structures with PBEsol, and then, with r²SCAN+rVV10, the best at each charge that the defect held. A relaxation stops, often at its first step in the second functional, once it is predicted to gain under 4 meV more in the first or 8 meV in the second, and that gain is counted. One that runs out of steps may have up to 50 meV left. The size correction (after Kumagai and Oba) uses a static permittivity of 7.5 to 13.7 by axis.", "The remaining notes are on the crystal's structure and ground state.", "The gap in r²SCAN+rVV10 is typically 20 to 30% too narrow, by our tests.", "With spin–orbit coupling a gap in r²SCAN+rVV10 is usually too narrow, so it needn't be nearer the real one than the gap without."], "caution": "Some of these results are doubtful; see the notes after them.", "structure": {"cell": {"a": 4.686, "c": 24.219}, "sites": [["K", "3a", 0, 0, 0], ["La", "3b", 0, 0, 0.5], ["Te", "6c", 0, 0, 0.2402]], "relaxed_in": "r²SCAN+rVV10", "starting_structure": "a measured one from the Crystallography Open Database"}, "values": {"host_band_gap_eV": 2.2, "stable_charges": null, "transition_levels": [{"charges": "+3/0", "above_valence_band_eV": null, "below_conduction_band_eV": null}, {"charges": "0/-1", "above_valence_band_eV": 0.82, "below_conduction_band_eV": 1.38}]}, "ground_state": {"method": "r²SCAN+rVV10", "program": "our DFT code", "energy_above_hull_meV_per_atom": 0, "magnetic_order": "none"}, "notes_on_the_results": {"notes": ["VASP then ran HSE06 on four of the defect's structures and on the perfect cell, with the atoms held. Those are the states that were stable in r²SCAN or might become so, and the hybrid hasn't tested any other charge. The valence-band top is the perfect cell's highest level, moved by r²SCAN's step from its k-point to the true top, and the gap of 2.2 eV is HSE06's by our DFT code. These values leave out spin–orbit coupling, which narrows the ground state's gap by 0.25 eV.", "As the Fermi level rises through the gap, the defect's charge seems to go from +3 to 0, then −1. (+3/0) isn't settled: at a charge of +2, its electron might trap itself in so polar a crystal, and no distortion that would trap it was calculated. The charge of 0 may not be stable at all, since the state at a charge of +1 may lie lower. (0/−1) lies 0.82 eV above the valence-band top and 1.38 eV below the conduction-band bottom.", "Counting from the valence-band top, the study from r²SCAN+rVV10's energies, in the same gap, has (+3/0) unsettled at 0.14 eV; (0/−1) at 1.01 eV. That study's energy at a charge of 0 isn't plain r²SCAN's, whose self-interaction tends to spread a carrier. The trapped hole's energy is taken from its orbital, as calculated in the same structure without that carrier.", "At a charge of −1, it has 3 La at 3.14 Å and 3 K at 3.49 Å, where Te had 3 La at 3.24 Å and 3 K at 3.52 Å. At a charge of 0, with one unpaired electron and 62% of the atoms' spin on one Sb, it has 3 La at 3.24 Å and 3 K at 3.55 Å, where Te had 3 La at 3.24 Å and 3 K at 3.52 Å. At a charge of +3, it has 2 Te at 2.86 Å and 3 La at 3.08 to 3.41 Å, where Te had 3 La at 3.24 Å and 3 K at 3.52 Å (of which 3 K are now 4.38 to 4.92 Å away), and lies 1.4 Å off the site, and one La atom has moved 0.9 Å away from the defect's site.", "With self-interaction taken out, the study in r²SCAN traps a hole 1.01 eV from the valence-band top, at a charge of 0. Methods can differ by half an eV or more on such a carrier, even on one structure.", "Much of the conduction-band bottom lies on La, whose 4f levels r²SCAN+rVV10 misplaces, so the defect's levels are less sure than usual.", "These further numbers aren't settled. By HSE06's own states, at +3, 0 and −1, (+3/0) lies 0.40 eV above the valence-band top.", "No charge more positive than +3 was calculated, though it may reach one, so a level may be missing. Only the nearest neighbours are listed, so longer bonds may be left out."]}, "run_times": {"this_property": ["Our DFT code, r²SCAN single point, 2 runs (4 atoms): 5 s (64 k-points) and 7 s (256 k-points) on 4 vCPUs (AMD EPYC).", "Our DFT code, r²SCAN single point with band energies, 2 runs (4 atoms, 64 k-points): 5 s (bands at 13 k-points) and 7 s (bands at 48 k-points) on 4 vCPUs (AMD EPYC).", "Our DFT code, HSE06 single point with band energies (4 atoms, 64 k-points, bands at 1 k-point): 24 s on 16 vCPUs (AMD EPYC).", "Our DFT code, r²SCAN single point with band energies (4 atoms, 108 k-points, bands at 4 k-points): 6 s on 4 vCPUs (AMD EPYC).", "Our DFT code, r²SCAN DFPT Γ-point phonons, permittivity and Born charges with their ground state (4 atoms, 108 k-points, further k-points of its own for the field's response): 29 s on 4 vCPUs (AMD EPYC).", "pydefect, finite-size charge corrections, 29 runs: 2 to 3 s each on 4 vCPUs, summing to 70 s.", "Its runs, timed or not, include those on the perfect crystal, and the semilocal search for the defect's structures."]}}